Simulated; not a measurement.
{"formula": "LaRhSbO6", "space_group": "P312", "property": "dielectric response", "method": {"name": "PBEsol+U (U = 3.5 eV on Rh) perturbation theory, at 0 K, in its magnetic order and averaged over that order's domains", "program": "dft", "known_error": "In our tests of PBEsol on magnetic insulators, nearly all with a U, the electronic permittivity was typically 17% above the measured one (17 crystals, whose mean errors ran from 5 to 40%), and the static one typically 15% off, mostly too high, and at worst by about 43% (19, many measured at room temperature), but no tested crystal had a moment on a 4d or 5d metal."}, "notes": ["The indices and the reflectance, at normal incidence, hold well below the gap and above the vibrations, and the polarisability is by Clausius and Mossotti's relation. A single permittivity is a mean over directions, and the single index and the reflectance follow from the mean electronic permittivity. The principal indices are listed lowest first, and the birefringence is their spread.", "Tensors have x along a and y in the plane of a and b, and a Born tensor is that of the atom at its site's listed position, with a row for each direction of the field.", "The listed frequencies are harmonic, at Γ and transverse, with each degenerate set given once. Stability away from Γ wasn't calculated.", "The static permittivity is for a cell that keeps its shape, so it leaves out any part from a piezoelectric strain.", "The values leave out spin–orbit coupling.", "The remaining notes are on the crystal's structure and ground state.", "The magnetic orders were compared without spin–orbit coupling, which is strong on Rh, and can change which is lowest.", "r²SCAN can choose the wrong magnetic order, or give one to a crystal that really has none."], "caution": "Some of these results are doubtful; see the notes after them.", "structure": {"cell": {"a": 5.247, "c": 5.215}, "sites": [["La", "1a", 0, 0, 0], ["Rh", "1d", "1/3", "2/3", 0.5], ["Sb", "1f", "2/3", "1/3", 0.5], ["O", "6l", -0.0002, 0.3676, 0.2896]], "relaxed_in": "r²SCAN", "starting_structure": "a calculated one, made by putting other elements into a structure from the Materials Project or the Crystallography Open Database and relaxing it with the learned potential PET-OMat"}, "values": {"static_permittivity": 16.3, "electronic_permittivity": 5.82, "ionic_permittivity": 10.5, "refractive_index": 2.41, "principal_refractive_indices": [2.225, 2.5, 2.5], "birefringence": 0.275, "reflectance_below_the_gap": 0.171, "electronic_polarisability_Å3_per_formula_unit": 18.1, "static_permittivity_tensor": [[17.3, 0, 0], [0, 17.3, 0], [0, 0, 14.4]], "electronic_permittivity_tensor": [[6.25, 0, 0], [0, 6.25, 0], [0, 0, 4.95]], "born_charges_e": [{"site": "La", "mean": 4.79, "tensor": [[4.28, 0, 0], [0, 4.28, 0], [0, 0, 5.81]]}, {"site": "Rh", "mean": 3.17, "tensor": [[3.58, 0, 0], [0, 3.58, 0], [0, 0, 2.35]]}, {"site": "Sb", "mean": 4.68, "tensor": [[5.72, 0, 0], [0, 5.72, 0], [0, 0, 2.6]]}, {"site": "O", "mean": -2.11, "tensor": [[-2.16, -0.35, 0.09], [-0.46, -2.37, -0.94], [0.24, -0.98, -1.79]]}], "infrared_active_frequencies_cm-1": [123, 125, 179, 215, 249, 269, 311, 482, 503, 522, 537, 561, 606], "permittivity_that_each_adds": [3.43, 2.07, 0.02, 0.59, 0.41, 0.98, 0.07, 1.41, 0.85, 0.02, 0.0, 0.63, 0.04], "other_optical_frequencies_cm-1": [297, 586, 655], "highest_polar_longitudinal_frequency_cm-1": 668}, "ground_state": {"method": "r²SCAN", "program": "dft", "energy_above_hull_meV_per_atom": 41, "magnetic_order": "ferromagnetic", "kind_of_order_is_decided_in_this_method": false}, "notes_on_the_results": {"notes": ["In r²SCAN the gap is under 0.3 eV, so the crystal was relaxed again in PBEsol+U, with a U of 3.5 eV on Rh. These results are for that crystal, and the structure that is given is the one from which it began. The new cell is 1.0% smaller, and its gap on the k-mesh is 0.62 eV.", "The k-mesh may be coarse for the vibrations. It wasn't refined further, since a small error in their forces would change the static permittivity by under 4%.", "The least direct gap is only 0.68 eV in PBEsol+U, whose gaps are usually too narrow, so the electronic permittivity and the figures that grow with it may be too large. In our tests r²SCAN's ε∞ was 7% above measurement in GaAs, but 29% in Cu₂O, whose band edge has d states.", "Of the 10.5 that the ions add to the mean permittivity, 3.43 comes from the vibration at 123 cm⁻¹ (kinetic energy 69% La, 11% O and 10% Sb), 2.07 from that at 125 cm⁻¹ (50% La, 33% O and 17% Rh) and 1.41 from that at 482 cm⁻¹ (83% O and 17% Rh). The polar vibrations' mean frequency, weighted by what each adds and taken over inverse squares, is 161 cm⁻¹.", "The lowest optical vibration's kinetic energy is 69% La, 11% O and 10% Sb, and the highest one's 100% O.", "With so narrow a gap the electronic permittivity can be far off.", "The remaining notes are on the crystal's structure and ground state.", "The magnetic order is undecided, since the lowest states are too close to rank with confidence.", "A distortion to a lower symmetry strains the crystal by up to 1.2% and shifts atoms by up to 0.05 Å, which is averaged out in the structure that is given.", "Without a U, the gap in r²SCAN of a compound with moments on an open d shell can be several times too narrow."]}, "run_times": {"this_property": ["PBEsol+U single point, 5 runs (9 atoms, spin-polarised): from 7 s (72 k-points) to 23 s (384 k-points) on 4 vCPUs, summing to 69 s.", "PBEsol+U search for the lowest filling of the orbitals, 2 runs (9 atoms, 3×3×3 k-mesh, spin-polarised, light settings): 6 to 23 s each on 4 vCPUs.", "PBEsol+U relaxation, 2 runs (9 atoms, spin-polarised): 41 s (144 k-points, 10 steps) and 56 s (300 k-points, 2 steps) on 4 vCPUs (Intel Xeon).", "PBEsol+U single point with band energies, 2 runs (9 atoms, 300 k-points, spin-polarised): 34 s (bands at 10 k-points) and 2.3 min (bands at 273 k-points) on 4 vCPUs (Intel Xeon).", "PBEsol+U DFPT Γ-point phonons, permittivity and Born charges with their ground state (9 atoms, 300 k-points, further k-points of its own for the field's response, spin-polarised): 18 min on 4 vCPUs (Intel Xeon Platinum 8375C).", "Together these used 95 vCPU-minutes."]}}